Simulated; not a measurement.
{"formula": "BaBiF6", "space_group": "R-3m", "property": "a calculation that gave no result", "of": {"calculation": "magnetocrystalline anisotropy", "settings": {"functional": "r2SCAN", "self-consistent": false}}, "method": {"name": "magnetocrystalline anisotropy, for the crystal as relaxed in r²SCAN", "program": "dft"}, "notes": ["The remaining notes are on the crystal's structure and ground state.", "r²SCAN can choose the wrong magnetic order, or give one to a crystal that really has none."], "caution": "The crystal's structure or ground state is in some doubt; see the notes after the results.", "structure": {"cell": {"a": 7.662, "c": 7.733}, "sites": [["Ba", "3a", 0, 0, 0], ["Bi", "3b", 0, 0, 0.5], ["F", "18h", 0.1227, 0.8773, 0.6783]], "relaxed_in": "r²SCAN", "starting_structure": "a calculated one from the Alexandria database"}, "ground_state": {"method": "r²SCAN", "program": "dft", "energy_above_hull_meV_per_atom": 97, "magnetic_order": "antiferromagnetic"}, "notes_on_the_results": {"notes": ["The anisotropy is not settled, since second variation couldn't be solved, and self-consistent runs alone aren't made for an order of so low a symmetry. The finest k-mesh has 60 points, with a smearing of 0.05 eV.", "The remaining notes are on the crystal's structure and ground state.", "In r²SCAN, a gap as narrow as this crystal's is often half the real one, or less.", "By the formula's charges, its Bi has a partly filled s shell, so in the real crystal those ions may split into two valences, and have no moments. In our tests the lowest forms of BaBiO₃, SrBiO₃ and BiO₂ had two Bi sites and no moments."]}, "run_times": {"this_calculation": ["r²SCAN single point with force-theorem magnetic anisotropy, stopped by an error (16 atoms, 60 k-points, spin-polarised): 67 s on 16 vCPUs (Intel Xeon).", "r²SCAN single point (16 atoms, 60 k-points, spin-polarised): 29 s on 4 vCPUs (Intel Xeon).", "pymatgen, Ewald sums of magnetic dipoles: 1 s on 4 vCPUs (AMD EPYC).", "Together these used 20 vCPU-minutes."]}}